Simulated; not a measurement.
{"formula": "NiCuBi", "space_group": "P4/nmm", "property": "relaxed structure and formation energy", "method": {"name": "r²SCAN", "program": "dft", "known_error": "On compounds other than oxides and halides in our tests, it missed measured formation enthalpies by 0.06 eV per atom and volumes by 1.6% on average. Its competing phases and elements may have used any of our builds. Put on one zero, their energies agreed within 0.13 meV per atom in nine of ten, but about one magnetic run in fifty ended in another state."}, "notes": ["A learned potential took the relaxation's first steps, and DFT finished it. No distortion of lower symmetry was looked for, except any that an order of spins or orbitals brings, so the crystal may be unstable against one.", "The values with spin–orbit coupling rest on a further run, with no atom moved. All the others leave it out. In our tests on four compounds of Pb, formation energies lay 0.12 eV per atom below measured enthalpies on average without the coupling, and 0.03 below with it.", "The hull is built from a list of measured and predicted phases of these elements, in the same method. Most of those were relaxed by a learned potential and then loosely by DFT, which in a few left the potential's cell as it was.", "In our tests the cohesive energies of 22 transition metals missed by 0.4 eV per atom on average, and a compound carries its elements' errors in proportion.", "Without spin–orbit coupling, which lowers free atoms of Tl, Pb, Bi and Po, the cohesive energy is too high.", "The states at the Fermi level are averaged over about 0.1 eV.", "The formation energy is relative to ferromagnetic fcc Ni, fcc Cu and rhombohedral Bi.", "Our list of phases has no other structure of this formula, so none was compared.", "This is the lowest state found from 11 collinear starts."], "values": {"formation_energy_eV_per_atom": 0.1, "energy_above_hull_meV_per_atom": 100, "cohesive_energy_eV_per_atom": 3.51, "band_gap_eV": 0.0, "states_at_fermi_level_per_eV_per_atom": 0.59, "unenhanced_sommerfeld_coefficient_mJ_per_K2_per_mol_of_atoms": 1.39, "density_g_per_cm3": 10.98, "volume_Å3_per_atom": 16.7, "magnetic_order": "none", "formation_energy_with_spin_orbit_eV_per_atom": 0.145, "band_gap_with_spin_orbit_eV": 0.0, "states_at_fermi_level_with_spin_orbit_per_eV_per_atom": 0.62, "dimensions_of_bonding": 3, "is_polar": false, "nearest_neighbours_Å": {"Ni–Cu": 2.5, "Ni–Bi": 2.71}, "neighbours": {"Ni": "4 Cu at 2.50 Å, 4 Bi at 2.71 Å and 4 Ni at 2.86 Å [distorted cuboctahedron]", "Cu": "4 Ni at 2.50 Å and 5 Bi (1 at 2.85 and 4 at 2.88 Å)", "Bi": "4 Ni at 2.71 Å and 5 Cu (1 at 2.85 and 4 at 2.88 Å)"}, "shortest_distances_of_other_pairs_Å": {"Bi–Bi": 3.8}, "lowest_mixture_of_other_formulas": [{"formula": "Bi", "share_of_atoms": 0.333}, {"formula": "Cu", "share_of_atoms": 0.333}, {"formula": "Ni", "share_of_atoms": 0.333}], "energy_above_that_mixture_meV_per_atom": 100}, "structure": {"origin_choice": 2, "cell": {"a": 4.044, "c": 6.129}, "sites": [["Ni", "2a", 0.75, 0.25, 0], ["Cu", "2c", 0.25, 0.25, 0.2401], ["Bi", "2c", 0.25, 0.25, 0.7047]], "relaxed_in": "r²SCAN", "before_relaxation": {"source": "a calculated one from the Alexandria database", "space_group": "P4/nmm", "origin_choice": 2, "cell": {"a": 4.06, "c": 6.271}, "sites": [["Ni", "2a", 0.75, 0.25, 0], ["Cu", "2c", 0.25, 0.25, 0.239], ["Bi", "2c", 0.25, 0.25, 0.6992]]}}, "run_times": {"relaxation_and_ground_state": ["The learned potential PET-OMat, first guess at the structure, which DFT may not use (6 atoms): 12 s on 4 vCPUs (AMD EPYC).", "r²SCAN single point, 13 runs: from 10 s (6 atoms, 96 k-points, spin-polarised) to 89 s (12 atoms, 144 k-points, spin-polarised, light settings) on 4 vCPUs (Intel Xeon), summing to 7.5 min.", "r²SCAN single point, 3 runs (spin-polarised, light settings): from 10 s (12 atoms, 144 k-points) to 15 s (24 atoms, 72 k-points) on 16 vCPUs, summing to 35 s.", "r²SCAN relaxation (6 atoms, 384 k-points, 6 steps): 30 s on 4 vCPUs (Intel Xeon).", "r²SCAN relaxation, 2 runs (12 atoms, 243 k-points, spin-polarised, 5 steps): 11 to 12 s each on 16 vCPUs (AMD EPYC).", "r²SCAN single point with band energies (6 atoms, 490 k-points, bands at 209 k-points): 21 s on 4 vCPUs (Intel Xeon).", "r²SCAN single point with density of states (6 atoms, 245 k-points, 1,960-point k-mesh for the density of states): 17 s on 4 vCPUs (Intel Xeon).", "r²SCAN+SOC single point with density of states (6 atoms, 245 k-points, 1,960-point k-mesh for the density of states): 15 s on 16 vCPUs (AMD EPYC).", "Together these used 55 vCPU-minutes."]}}